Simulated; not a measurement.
{"formula": "PdF4", "space_group": "Fdd2", "property": "core-level shift in X-ray photoemission", "of": {"line": "F 1s", "reference": "LiF, in space group 225"}, "method": {"name": "r²SCAN without spin–orbit coupling, with a core electron taken out of one atom in a supercell of 40 atoms, and the valence electrons relaxed (ΔSCF). Our own script subtracts the reference crystal's result", "program": "VASP 6.6.1, with our DFT code and pydefect 0.10.1 for a charged supercell's images", "known_error": "We have set no line of F against a measurement. Counted from the valence band's top, O's line in four ionic oxides came out 1.1 to 1.4 eV too high in our tests, and any such error in the reference's line makes this shift too low, unless this crystal shares it."}, "notes": ["The hole leaves the supercell charged. The screening part includes a correction of +0.66 eV for its periodic images, with the electrons' permittivity of 3.2 to 4.5 that our DFT code gives in r²SCAN.", "Counted from the valence band's top, as the known error's measurements of such crystals are too, a shift tells as much of that top as of the atom's charge. Counted from the Fermi level, as most spectra are, the line would lie higher by up to that top's real distance from the conduction band. The top is r²SCAN's, whose error differs between kinds of state, so a small shift between two crystals with unlike tops may be the functional's.", "The reference is counted from its valence band's top, so the shift is higher than it would be from its Fermi level, by up to its gap. The reference's hole is corrected for its periodic images, and that is subtracted with it.", "The sites of F are numbered as the structure lists them, and a value without a site is the mean over its atoms.", "A positive shift is a higher binding energy than the reference's. The initial-state part is from the level's depth in the ground state, and the screening part is positive where the hole is screened less well than in the reference. Satellites, vibrations and surfaces are left out.", "The level's depth is from the crystal's own cell, and the screening part from two runs of the supercell with the same settings, with the hole and without. There the hole's atom is a species of its own, and the others may have softer PAW files.", "The reference was calculated at its measured structure.", "The remaining notes are on the crystal's structure and ground state.", "In our tests on compounds of Rh, Ir, Pd, Pt or Au with oxygen or a halogen, the gap in r²SCAN was typically 30 to 50% narrower than HSE06's, which may itself be too wide."], "values": {"binding_energy_shift_eV": 0.22, "initial_state_part_eV": 2.73, "screening_part_eV": -2.51, "binding_energy_shift_by_site_eV": {"F1": -0.56, "F2": 1.0}, "initial_state_part_by_site_eV": {"F1": 2.02, "F2": 3.43}, "screening_part_by_site_eV": {"F1": -2.58, "F2": -2.43}, "counted_from": "the valence band's top", "reference_counted_from": "the valence band's top"}, "structure": {"cell": {"a": 9.16, "b": 9.426, "c": 5.794}, "sites": [["Pd", "8a", 0, 0, 0], ["F", "16b", 0.1132, 0.0895, 0.7807], ["F", "16b", 0.1144, 0.0915, 0.2589]], "relaxed_in": "r²SCAN", "starting_structure": "a measured one from the Crystallography Open Database"}, "ground_state": {"method": "r²SCAN", "program": "our DFT code", "energy_above_hull_meV_per_atom": 0, "magnetic_order": "none"}, "notes_on_the_results": {"notes": ["Only the shift is given, since we have no measured line of the reference to set a scale."]}, "run_times": {"this_property": ["Our DFT code, r²SCAN DFPT permittivity and Born charges with their ground state (10 atoms, 189 k-points, 189-point k-mesh for the density and further k-points of its own for the field's response): 11 s on 16 vCPUs (AMD EPYC).", "Our DFT code, r²SCAN DFPT permittivity and Born charges with their ground state (2 atoms, 8×8×8 k-mesh, 8×8×8 k-mesh for the density and further k-points of its own for the field's response): 19 s on 4 vCPUs (Intel Xeon).", "pydefect, image-charge correction, 2 runs: 2 s each on 4 vCPUs.", "Its runs, timed or not, include those on its reference."]}}